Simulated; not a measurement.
{"formula": "Pd8AsP2", "space_group": "C2/m", "property": "Bader charges", "method": {"name": "r²SCAN, with Bader's analysis of the density", "program": "our DFT code", "known_error": "In our tests on over 100 crystals, our DFT code's and VASP's mean charges of an element differed by 0.01 e in the median, and by about 0.3 e at most, in perchlorates, where our DFT code's match a calculation with all the electrons."}, "notes": ["Sites are numbered by element in the order of the structure's list, and are given only where an element's atoms differ by 0.05 e or more.", "A Bader charge is not an oxidation state: in a salt it's usually smaller, and in an alloy it also counts how the atoms share the space.", "Our own script averages the atoms' charges, and gives any maximum of the density on a bond between two like atoms of a non-metal or metalloid to those atoms.", "Electrons between the atoms, as in an electride, count as an atom's unless the density has a maximum there."], "structure": {"cell": {"a": 14.733, "b": 4.011, "c": 5.915, "beta": 111.48}, "sites": [["Pd", "4i", 0.0897, 0, 0.4625], ["Pd", "4i", 0.18, 0, 0.9739], ["Pd", "4i", 0.3019, 0, 0.6749], ["Pd", "4i", 0.4598, 0, 0.1992], ["As", "2a", 0, 0, 0], ["P", "4i", 0.3241, 0, 0.3133]], "relaxed_in": "r²SCAN", "starting_structure": "a calculated one from the Alexandria database"}, "values": {"mean_charges_e": {"Pd": -0.03, "As": 0.12, "P": 0.06}, "charges_of_unlike_sites_e": {"Pd1": -0.05, "Pd2": -0.03, "Pd3": 0.02, "Pd4": -0.06}, "mean_basin_volumes_Å3": {"Pd": 15.3, "As": 15.0, "P": 12.4}}, "ground_state": {"method": "r²SCAN", "program": "our DFT code", "energy_above_hull_meV_per_atom": 31, "magnetic_order": "none"}, "run_times": {"this_property": ["Our DFT code, r²SCAN single point with Bader charges (11 atoms, 560 k-points): 19 s on 16 vCPUs (AMD EPYC)."]}}